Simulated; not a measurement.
{"formula": "Ba2InGaO5", "space_group": "Imma", "property": "lattice thermal conductivity", "of": {"temperature_K": 600}, "method": {"name": "the phonons' Boltzmann equation with three-phonon, four-phonon and isotope scattering, and wave-like tunnelling between branches, on forces from r²SCAN", "program": "The DFT code, phono3py 4.13 and FourPhonon 1.3, with our own scripts for the force constants", "known_error": "In our tests near 300 K, some in PBEsol, crystals that were too anharmonic for this method or had imaginary modes came out at 0.3 to 4 times the measured value."}, "notes": ["The crystal is taken as perfectly ordered, and any mixing of its elements on one kind of site, as in a solid solution, would usually lower the conductivity, and greatly if their masses differ widely.", "An element's sites are numbered in the order in which the structure lists them.", "Wavevectors q are in the reciprocal axes of the conventional cell.", "The remaining notes are on the crystal's structure and ground state.", "The gap of an oxide of Zn, Cd, In or tetravalent Sn in r²SCAN is often half the real one."], "caution": "Some of these results are doubtful; see the notes after them.", "values": {"conductivity_W_per_m_K": null}, "structure": {"cell": {"a": 5.939, "b": 15.535, "c": 6.136}, "sites": [["Ba", "8h", 0, 0.1191, 0.5057], ["In", "4a", 0, 0, 0], ["Ga", "4e", 0, 0.25, 0.0651], ["O", "4c", 0.25, 0.25, 0.25], ["O", "8g", 0.25, 0.0113, 0.25], ["O", "8h", 0, 0.1459, 0.9296]], "relaxed_in": "r²SCAN", "starting_structure": "a calculated one from the Materials Project"}, "ground_state": {"method": "r²SCAN", "program": "dft", "energy_above_hull_meV_per_atom": 0, "magnetic_order": "none"}, "notes_on_the_results": {"notes": ["The conductivity isn't settled, since at 600 K the calculated widths of its phonons are on average 13.9% of their frequencies, and we trust this perturbation theory only up to 8%. Without four-phonon scattering, whose calculated rates are unsure once they are so high, the mean width would be 7.5%. The fitted force constants give no imaginary phonon.", "The solution itself came to 1.10 W/(m K), as a mean over directions. That and the figures below may be far off, and count as no values. In our tests, crystals that were too anharmonic mostly came out at 0.4 to 0.9 times their measured conductivities, but CuI at 4 times. The force constants were fitted to the forces in 78 randomly displaced supercells, with Born charges found by perturbation theory with r²SCAN.", "By direction, the solution came to 1.39 W/(m K) along a, 0.88 along b and 1.02 along c.", "The heat capacity is 2.50 MJ/(m³ K). In displacements as large as classical thermal motion's, the cubic forces are 25% of the harmonic ones. The strongest bonds set that figure, which says little of a loosely held atom. Over all the modes, most of which carry little heat, the phonons' widths are on average 13.9% of their frequencies, and would be 7.5% without four-phonon scattering. Four-phonon collisions make 30% of the scattering of those that carry the heat.", "Half of the heat is carried by phonons below 96 cm⁻¹, and nine tenths below 512, in a spectrum that reaches 795. Half is carried by free paths of over 0.85 nm, in modes that hold 4.7% of the heat capacity. Half is carried by phonons that are faster than 2.4 km/s, and half by those that live longer than 0.50 ps. These medians follow whichever modes still carry the heat, so more scattering can raise them.", "By frequency, in steps of 100 cm⁻¹ from zero, the shares of the heat are 51, 18, 9, 5, 5, 6 and 3%, with 3% above 700. By branch, counted from the lowest at each wavevector, the first 6 carry 22, 16, 4, 4, 1 and 2%, and the other 48 together 52%.", "These are the 8 modes with the largest shares of the heat on this mesh of 378 wavevectors, each with its number of equivalent wavevectors, its frequency, speed and lifetime, and their joint share: branch 1 at q = (0, 1/3, 1/7), ×4, 28 cm⁻¹, 2.4 km/s, 11 ps, 2.9%; branch 1 at q = (0, 1/3, 0), ×2, 20 cm⁻¹, 2.7 km/s, 15 ps, 2.9%; branch 1 at q = (1/9, 1/3, 0), ×4, 27 cm⁻¹, 2.6 km/s, 8.0 ps, 2.4%; branch 1 at q = (0, 0, 1/7), ×2, 21 cm⁻¹, 2.6 km/s, 12 ps, 2.3%; branch 1 at q = (1/9, 0, 0), ×2, 18 cm⁻¹, 2.8 km/s, 14 ps, 2.3%; branch 1 at q = (1/9, 1/3, 1/7), ×8, 32 cm⁻¹, 2.4 km/s, 4.9 ps, 2.2%; branch 2 at q = (1/9, 0, 0), ×2, 18 cm⁻¹, 2.9 km/s, 12 ps, 2.1%; branch 1 at q = (1/9, 0, 1/7), ×4, 27 cm⁻¹, 2.5 km/s, 6.5 ps, 1.8%. The modes nearest Γ also stand for the longer waves that the mesh misses, so their shares, and those of the lowest frequencies, depend on the mesh. The four-phonon rates are sampled at random, so the lifetime and share of a mode that is scattered mostly that way can be far off.", "It would be 40% higher without four-phonon scattering, the same with one isotope of each element, and 1% lower by relaxation times, which treat every collision as resisting the flow. Tunnelling between modes gives 48% of it, or 0.53 W/(m K), which is left out of the shares of the heat above. Our own correction for the longest sound waves, which phono3py's mesh samples poorly, gives 5% of the conductivity. In grains of 100 nm, whose walls scatter every phonon, it is 1.06 W/(m K), or 96% as much. Of the heat in those grains, tunnelling aside, half is carried below 111 cm⁻¹ and nine tenths below 521, and the lowest three branches carry 38%. With the bulk crystal's tunnelling, the conductivity within such a grain is 1.35 W/(m K) along a, 0.84 along b and 0.99 along c. Tunnelling isn't calculated again for the mean values without four-phonon scattering, with one isotope of each element and in grains, but is held at 0.53 W/(m K).", "By the fitted force constants, the lowest optical mode at Γ is 48 cm⁻¹, with 96% of its kinetic energy on O (76% on O1 and 19% on O3); and the lowest mode of the waves that double the cell, at q = (0, 1/2, 1/2), is 45 cm⁻¹, with 72% of its kinetic energy on O (65% on O1) and 18% on Ba.", "At 600 K its phonons are strongly damped. Heat then also shifts their frequencies, which is left out, and can change the value by a third or more.", "A separate calculation of its harmonic spectrum, by frozen waves, found no imaginary mode at its own wavevectors.", "The remaining notes are on the crystal's structure and ground state.", "The crystal's relaxation began in space group Ima2 with 18 atoms in the primitive cell, and ended within 0.03 Å of the higher symmetry of space group Imma."]}, "run_times": {"this_property": ["Drawing of randomly displaced supercells: 1 s on 4 vCPUs (AMD EPYC).", "r²SCAN single point, 52 runs: from 8 s (90 atoms, 2 k-points) to 41 s (90 atoms, 4 k-points) on 16 vCPUs, summing to 11 min.", "r²SCAN single point, 30 runs: from 12 s to 26 s (both of those: 54 atoms, 4 k-points) on 4 vCPUs (AMD EPYC), summing to 9.7 min.", "r²SCAN DFPT permittivity and Born charges with their ground state (18 atoms, 64 k-points, further k-points of its own for the field's response): 46 s on 16 vCPUs (Intel Xeon).", "phono3py and FourPhonon, phonon Boltzmann transport with three-phonon scattering and randomly sampled four-phonon processes, after a fit of force constants to given forces (18 atoms, 378 three-phonon q-points): 3.2 min on 16 vCPUs (AMD EPYC).", "Together these used 4.7 vCPU-hours."]}}